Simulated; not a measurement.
{"formula": "InGa7Sb8", "space_group": "F-43m", "property": "band gap", "method": {"name": "HSE06, without phonons or spin–orbit coupling, but for the values that name the coupling", "program": "dft"}, "notes": ["Whether the gap is direct is left open, since the calculated cell is nearly 8 copies of a smaller one, whose bands it folds together.", "The change that spin–orbit coupling makes to the gap is from HSE06 made self-consistent with it.", "The gap with the coupling is the one to compare with measurement.", "In our tests on 16 gaps under 4 eV, HSE06 with the coupling was 0.2 eV narrower than measured on average, and it can be 1 eV narrower in an ionic crystal."], "values": {"band_gap_eV": 0.62, "gap_type": null, "least_direct_gap_eV": null, "band_gap_with_spin_orbit_eV": 0.37}, "structure": {"cell": {"a": 12.317}, "sites": [["In", "4a", 0, 0, 0], ["Ga", "4b", 0.5, 0.5, 0.5], ["Ga", "24g", 0.0002, 0.25, 0.25], ["Sb", "16e", 0.375, 0.375, 0.375], ["Sb", "16e", 0.8707, 0.8707, 0.8707]], "relaxed_in": "r²SCAN+rVV10", "starting_structure": "an ordered model of a disordered alloy, made by putting other elements into a structure from the Materials Project or the Crystallography Open Database and relaxing it with the learned potential PET-OMat"}, "ground_state": {"method": "r²SCAN+rVV10", "program": "dft", "energy_above_hull_meV_per_atom": 10, "band_gap_eV": 0.26, "band_gap_with_spin_orbit_eV": 0.0, "magnetic_order": "none"}, "notes_on_the_results": {"on_the_method": {"known_error": "In our tests on 27 semiconductors to which it gave under 1 eV, HSE06 missed the measured gap by 0.2 eV on average."}}, "run_times": {"this_property": ["HSE06 single point, 2 runs (16 atoms): 19 s (16 k-points) and 22 s (3×3×3 k-mesh) on 16 vCPUs (AMD EPYC).", "HSE06 single point with band energies, 2 runs (16 atoms, bands at 2 k-points): 44 s (3×3×3 k-mesh) and 49 s (16 k-points) on 16 vCPUs (AMD EPYC).", "HSE06+SOC single point (16 atoms, 3×3×3 k-mesh): 1.9 min on 32 vCPUs (AMD EPYC).", "HSE06+SOC single point with band energies, 3 runs (16 atoms, 3×3×3 k-mesh, bands at 2 k-points): 6.9 to 7.2 min each on 16 vCPUs (AMD EPYC), summing to 21 min.", "Together these used 7.2 vCPU-hours."]}}